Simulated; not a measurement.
{"material": "Cu₃Au(111) on Ni₂Si(101) (Co₂Si structure)", "family": "metal films on silicides and a germanide", "design": {"metal": "Cu3Au(111)", "substrate": "Ni2Si(101)"}, "interface": "Cu₃Au(111) on Ni₂Si(101) (Co₂Si structure)", "metal_structure": "L1₂", "model": "A clean film on a clean face, at 0 K. It is strained to a common cell with at least six of its atoms to a layer, and never to a smaller one or a multiple of that, even where the two lattices match, so it usually meets the face at many different sites. The work of adhesion is the work to part them, or twice the metal's surface energy if that is less. The contact angle follows from it by the Young–Dupré equation.", "method": "r²SCAN+rVV10 with PAW at 450 eV, in the DFT code. The learned potential PET-MAD searched for the face's reconstruction and the film's placing, and DFT relaxed the lowest that it found, with the ceramic's lower half held and the film's outer layers rigid. There is no dipole correction. Each material's crystal and surface energy, and an insulator's band edges, were calculated once beforehand, and aren't among this design's timed runs.", "check_against_measurements": {"summary": "No measurement of wetting was found for these crystals, so the values are unchecked. On insulating oxides and halides, the same method's changes were 0.73 J/m² off, against 0.84 for predicting none.", "properties": {}}, "warnings": ["The film is perfectly ordered, and none of its elements is let gather at a face. Its contact angle is only formal."], "work_of_adhesion_J_per_m2": 3.17, "work_to_part_J_per_m2": 3.17, "work_to_part_before_sides_relax_J_per_m2": 3.53, "work_to_part_by_PET_MAD_J_per_m2": 2.58, "contact_angle_degrees": 19, "metal_surface_energy_J_per_m2": 1.63, "ceramic_surface_energy_mean_of_both_faces_J_per_m2": 2.36, "first_layer_above_highest_ceramic_atom_angstrom": 1.7, "first_layer_to_nearest_ceramic_atom": {"Au–Si": {"least_angstrom": 2.37, "mean_angstrom": 3.07}, "Au–Ni": {"least_angstrom": 2.48, "mean_angstrom": 2.64}, "Cu–Si": {"least_angstrom": 2.34, "mean_angstrom": 2.62}, "Cu–Ni": {"least_angstrom": 2.42, "mean_angstrom": 2.54}}, "in_the_top_angstrom_of_a_cell_of_the_bare_face": "2 Si and 3 Ni", "area_angstrom2": 94.7, "film_principal_strains": [0.0542, -0.061], "angle_as_laid_between_film_shortest_in_plane_bond_and_face_shortest_repeat_degrees": 0.0, "k_mesh": [3, 3, 1], "crystals": ["Ni₂Si is indexed in Pnma, with a = 4.908 Å, b = 3.693 Å, c = 6.997 Å, as DFT relaxed it. It started from the Crystallography Open Database's entry 2310985, which PET-MAD relaxed first.", "Cu₃Au is indexed in Pm-3m, with a = 3.716 Å, as DFT relaxed it. It started from the Crystallography Open Database's entry 9013496, which PET-MAD relaxed first."], "structure_relaxed_by_PET_MAD": {"cell_angstrom": [[-8.547, 0.0, 0.0], [0.0, -11.08, 0.0], [0.0, 0.0, 30.402]], "elements": ["Si", "Si", "Si", "Ni", "Ni", "Ni", "Ni", "Ni", "Ni", "Ni", "Ni", "Ni", "Si", "Si", "Si", "Ni", "Ni", "Ni", "Ni", "Ni", "Ni", "Si", "Si", "Si", "Ni", "Ni", "Ni", "Ni", "Ni", "Ni", "Ni", "Ni", "Ni", "Si", "Si", "Si", "Si", "Si", "Si", "Ni", "Ni", "Ni", "Ni", "Ni", "Ni", "Ni", "Ni", "Ni", "Si", "Si", "Si", "Ni", "Ni", "Ni", "Ni", "Ni", "Ni", "Si", "Si", "Si", "Ni", "Ni", "Ni", "Ni", "Ni", "Ni", "Ni", "Ni", "Ni", "Si", "Si", "Si", "Si", "Si", "Si", "Ni", "Ni", "Ni", "Ni", "Ni", "Ni", "Ni", "Ni", "Ni", "Si", "Si", "Si", "Ni", "Ni", "Ni", "Ni", "Ni", "Ni", "Si", "Si", "Si", "Ni", "Ni", "Ni", "Ni", "Ni", "Ni", "Ni", "Ni", "Ni", "Si", "Si", "Si", "Cu", "Cu", "Cu", "Cu", "Cu", "Cu", "Cu", "Cu", "Cu", "Cu", "Cu", "Cu", "Au", "Au", "Au", "Au", "Cu", "Cu", "Cu", "Cu", "Cu", "Cu", "Cu", "Cu", "Cu", "Cu", "Cu", "Cu", "Au", "Au", "Au", "Au", "Cu", "Cu", "Cu", "Cu", "Cu", "Cu", "Cu", "Cu", "Cu", "Cu", "Cu", "Cu", "Au", "Au", "Au", "Au", "Cu", "Cu", "Cu", "Cu", "Cu", "Cu", "Cu", "Cu", "Cu", "Cu", "Cu", "Cu", "Au", "Au", "Au", "Au"], "positions_angstrom": [[-4.565, -6.465, 5.5], [-4.565, -2.772, 5.5], [-4.565, -10.158, 5.5], [-2.954, -4.619, 5.728], [-2.954, -0.926, 5.728], [-2.954, -8.312, 5.728], [-6.806, -6.465, 6.047], [-6.806, -2.772, 6.047], [-6.806, -10.158, 6.047], [-0.358, -4.619, 5.968], [-0.358, -0.926, 5.968], [-0.358, -8.312, 5.968], [-1.615, -6.465, 5.98], [-1.615, -2.772, 5.98], [-1.615, -10.159, 5.98], [-5.164, -4.618, 6.659], [-5.164, -0.925, 6.659], [-5.164, -8.312, 6.659], [-3.466, -6.464, 7.516], [-3.466, -2.771, 7.516], [-3.466, -10.158, 7.516], [-7.253, -4.617, 7.457], [-7.253, -0.924, 7.457], [-7.253, -8.311, 7.457], [-0.068, -6.464, 7.761], [-0.068, -2.771, 7.761], [-0.068, -10.157, 7.761], [-1.872, -4.617, 7.993], [-1.872, -0.924, 7.993], [-1.872, -8.31, 7.993], [-5.942, -6.464, 8.396], [-5.942, -2.771, 8.396], [-5.942, -10.157, 8.396], [-4.159, -4.617, 8.668], [-4.159, -0.924, 8.668], [-4.159, -8.31, 8.668], [-1.65, -6.463, 9.381], [-1.65, -2.77, 9.381], [-1.65, -10.157, 9.381], [-8.43, -4.617, 9.55], [-8.43, -0.924, 9.55], [-8.43, -8.31, 9.55], [-3.958, -6.463, 10.061], [-3.958, -2.77, 10.061], [-3.958, -10.157, 10.061], [-5.89, -4.617, 10.109], [-5.89, -0.924, 10.109], [-5.89, -8.31, 10.109], [-7.248, -6.463, 10.306], [-7.248, -2.77, 10.306], [-7.248, -10.156, 10.306], [-2.325, -4.616, 10.574], [-2.325, -0.923, 10.574], [-2.325, -8.31, 10.574], [-0.701, -6.471, 11.465], [-0.701, -2.766, 11.464], [-0.705, -10.158, 11.459], [-4.298, -4.619, 11.778], [-4.289, -0.925, 11.778], [-4.291, -8.311, 11.777], [-5.657, -6.47, 11.98], [-5.654, -2.765, 11.972], [-5.656, -10.16, 11.944], [-7.587, -4.615, 11.962], [-7.584, -0.914, 11.978], [-7.583, -8.325, 11.976], [-3.07, -6.457, 12.426], [-3.072, -2.784, 12.426], [-3.09, -10.156, 12.442], [-1.338, -4.619, 12.683], [-1.353, -0.926, 12.685], [-1.352, -8.31, 12.688], [-7.532, -6.464, 13.316], [-7.508, -2.771, 13.329], [-7.438, -10.158, 13.377], [-5.699, -4.613, 13.689], [-5.652, -0.888, 13.708], [-5.655, -8.36, 13.705], [-1.251, -6.486, 14.116], [-1.241, -2.75, 14.102], [-1.217, -10.162, 14.055], [-3.012, -4.619, 14.234], [-3.099, -0.92, 14.203], [-3.09, -8.32, 14.212], [-4.359, -6.456, 14.464], [-4.362, -2.781, 14.475], [-4.383, -10.159, 14.599], [-8.191, -4.619, 14.526], [-8.086, -0.923, 14.55], [-8.1, -8.314, 14.544], [-6.426, -6.51, 15.294], [-6.423, -2.728, 15.326], [-6.463, -10.163, 15.453], [-1.498, -4.623, 16.062], [-1.48, -0.958, 15.807], [-1.485, -8.27, 15.841], [-2.821, -6.441, 16.15], [-2.804, -2.791, 16.138], [-2.75, -10.159, 16.162], [-4.712, -4.62, 16.046], [-4.777, -0.913, 16.146], [-4.779, -8.32, 16.131], [-0.108, -6.468, 16.369], [-0.121, -2.766, 16.366], [-0.214, -10.154, 16.263], [-6.929, -4.626, 16.378], [-7.093, -0.956, 16.637], [-7.082, -8.282, 16.617], [-10.105, -5.999, 18.334], [-5.861, -14.131, 17.878], [-10.086, -11.536, 18.145], [-5.738, -8.876, 18.466], [-10.091, -8.867, 18.172], [-5.861, -6.26, 17.832], [-10.104, -14.401, 18.328], [-5.734, -11.525, 18.491], [-8.062, -7.435, 18.621], [-3.768, -4.662, 18.316], [-8.061, -12.964, 18.63], [-3.696, -10.205, 18.411], [-3.653, -7.439, 18.399], [-7.892, -4.663, 18.551], [-3.649, -12.955, 18.399], [-7.899, -10.202, 18.613], [-4.112, -6.068, 20.578], [-8.425, -14.396, 20.68], [-4.135, -11.604, 20.606], [-8.402, -8.821, 20.698], [-4.134, -8.803, 20.598], [-8.428, -6.013, 20.679], [-4.117, -14.343, 20.566], [-8.4, -11.58, 20.702], [-1.963, -7.454, 20.478], [-6.224, -4.666, 20.534], [-1.961, -12.952, 20.476], [-6.264, -10.198, 20.644], [-6.265, -7.374, 20.559], [-2.031, -4.66, 20.55], [-6.266, -13.033, 20.566], [-1.998, -10.206, 20.509], [-2.607, -8.818, 22.757], [-6.88, -6.048, 22.757], [-2.607, -14.357, 22.757], [-6.88, -11.588, 22.757], [-2.607, -6.048, 22.757], [-6.88, -14.357, 22.757], [-2.607, -11.587, 22.757], [-6.88, -8.818, 22.757], [-4.743, -7.432, 22.757], [-9.017, -4.663, 22.757], [-4.743, -12.972, 22.757], [-9.017, -10.202, 22.757], [-9.017, -7.432, 22.757], [-4.743, -4.663, 22.757], [-9.017, -12.972, 22.757], [-4.743, -10.202, 22.757], [-9.729, -6.048, 24.902], [-5.456, -14.357, 24.902], [-9.729, -11.587, 24.902], [-5.456, -8.818, 24.902], [-9.729, -8.818, 24.902], [-5.456, -6.048, 24.902], [-9.729, -14.357, 24.902], [-5.456, -11.587, 24.902], [-7.592, -7.433, 24.902], [-3.319, -4.663, 24.902], [-7.592, -12.972, 24.902], [-3.319, -10.202, 24.902], [-3.319, -7.433, 24.902], [-7.592, -4.663, 24.902], [-3.319, -12.972, 24.902], [-7.592, -10.202, 24.902]]}, "structure_relaxed_by_DFT": {"cell_angstrom": [[-8.547, 0.0, 0.0], [0.0, -11.08, 0.0], [0.0, 0.0, 30.402]], "elements": ["Si", "Si", "Si", "Ni", "Ni", "Ni", "Ni", "Ni", "Ni", "Ni", "Ni", "Ni", "Si", "Si", "Si", "Ni", "Ni", "Ni", "Ni", "Ni", "Ni", "Si", "Si", "Si", "Ni", "Ni", "Ni", "Ni", "Ni", "Ni", "Ni", "Ni", "Ni", "Si", "Si", "Si", "Si", "Si", "Si", "Ni", "Ni", "Ni", "Ni", "Ni", "Ni", "Ni", "Ni", "Ni", "Si", "Si", "Si", "Ni", "Ni", "Ni", "Ni", "Ni", "Ni", "Si", "Si", "Si", "Ni", "Ni", "Ni", "Ni", "Ni", "Ni", "Ni", "Ni", "Ni", "Si", "Si", "Si", "Si", "Si", "Si", "Ni", "Ni", "Ni", "Ni", "Ni", "Ni", "Ni", "Ni", "Ni", "Si", "Si", "Si", "Ni", "Ni", "Ni", "Ni", "Ni", "Ni", "Si", "Si", "Si", "Ni", "Ni", "Ni", "Ni", "Ni", "Ni", "Ni", "Ni", "Ni", "Si", "Si", "Si", "Cu", "Cu", "Cu", "Cu", "Cu", "Cu", "Cu", "Cu", "Cu", "Cu", "Cu", "Cu", "Au", "Au", "Au", "Au", "Cu", "Cu", "Cu", "Cu", "Cu", "Cu", "Cu", "Cu", "Cu", "Cu", "Cu", "Cu", "Au", "Au", "Au", "Au", "Cu", "Cu", "Cu", "Cu", "Cu", "Cu", "Cu", "Cu", "Cu", "Cu", "Cu", "Cu", "Au", "Au", "Au", "Au", "Cu", "Cu", "Cu", "Cu", "Cu", "Cu", "Cu", "Cu", "Cu", "Cu", "Cu", "Cu", "Au", "Au", "Au", "Au"], "positions_angstrom": [[-4.565, -6.465, 5.5], [-4.565, -2.772, 5.5], [-4.565, -10.158, 5.5], [-2.954, -4.619, 5.728], [-2.954, -0.926, 5.728], [-2.954, -8.312, 5.728], [-6.806, -6.465, 6.047], [-6.806, -2.772, 6.047], [-6.806, -10.158, 6.047], [-0.358, -4.619, 5.968], [-0.358, -0.926, 5.968], [-0.358, -8.312, 5.968], [-1.615, -6.465, 5.98], [-1.615, -2.772, 5.98], [-1.615, -10.159, 5.98], [-5.164, -4.618, 6.659], [-5.164, -0.925, 6.659], [-5.164, -8.312, 6.659], [-3.466, -6.464, 7.516], [-3.466, -2.771, 7.516], [-3.466, -10.158, 7.516], [-7.253, -4.617, 7.457], [-7.253, -0.924, 7.457], [-7.253, -8.311, 7.457], [-0.068, -6.464, 7.761], [-0.068, -2.771, 7.761], [-0.068, -10.157, 7.761], [-1.872, -4.617, 7.993], [-1.872, -0.924, 7.993], [-1.872, -8.31, 7.993], [-5.942, -6.464, 8.396], [-5.942, -2.771, 8.396], [-5.942, -10.157, 8.396], [-4.159, -4.617, 8.668], [-4.159, -0.924, 8.668], [-4.159, -8.31, 8.668], [-1.65, -6.463, 9.381], [-1.65, -2.77, 9.381], [-1.65, -10.157, 9.381], [-8.43, -4.617, 9.55], [-8.43, -0.924, 9.55], [-8.43, -8.31, 9.55], [-3.958, -6.463, 10.061], [-3.958, -2.77, 10.061], [-3.958, -10.157, 10.061], [-5.89, -4.617, 10.109], [-5.89, -0.924, 10.109], [-5.89, -8.31, 10.109], [-7.248, -6.463, 10.306], [-7.248, -2.77, 10.306], [-7.248, -10.156, 10.306], [-2.325, -4.616, 10.574], [-2.325, -0.923, 10.574], [-2.325, -8.31, 10.574], [-0.706, -6.469, 11.46], [-0.707, -2.767, 11.458], [-0.712, -10.158, 11.447], [-4.304, -4.618, 11.731], [-4.295, -0.926, 11.741], [-4.296, -8.309, 11.74], [-5.658, -6.47, 11.953], [-5.658, -2.765, 11.949], [-5.658, -10.159, 11.925], [-7.604, -4.616, 11.974], [-7.606, -0.909, 11.988], [-7.605, -8.329, 11.986], [-3.103, -6.455, 12.46], [-3.105, -2.781, 12.46], [-3.12, -10.157, 12.464], [-1.36, -4.618, 12.66], [-1.38, -0.924, 12.653], [-1.378, -8.311, 12.656], [-7.466, -6.465, 13.323], [-7.453, -2.772, 13.332], [-7.37, -10.159, 13.396], [-5.63, -4.614, 13.671], [-5.614, -0.893, 13.68], [-5.614, -8.35, 13.678], [-1.191, -6.489, 14.08], [-1.183, -2.745, 14.071], [-1.162, -10.161, 14.016], [-2.983, -4.617, 14.239], [-3.077, -0.915, 14.193], [-3.071, -8.323, 14.197], [-4.33, -6.456, 14.521], [-4.333, -2.78, 14.53], [-4.374, -10.16, 14.615], [-8.152, -4.619, 14.508], [-8.055, -0.924, 14.53], [-8.065, -8.314, 14.526], [-6.407, -6.508, 15.292], [-6.407, -2.732, 15.312], [-6.44, -10.164, 15.466], [-1.472, -4.623, 16.0], [-1.441, -0.949, 15.746], [-1.45, -8.286, 15.769], [-2.759, -6.466, 16.144], [-2.746, -2.767, 16.134], [-2.72, -10.164, 16.137], [-4.682, -4.622, 16.056], [-4.765, -0.931, 16.125], [-4.765, -8.309, 16.111], [-0.097, -6.472, 16.361], [-0.103, -2.769, 16.361], [-0.198, -10.155, 16.236], [-6.901, -4.626, 16.365], [-7.073, -0.967, 16.614], [-7.064, -8.276, 16.595], [-10.099, -5.993, 18.303], [-5.893, -14.103, 17.857], [-10.107, -11.542, 18.075], [-5.737, -8.887, 18.427], [-10.104, -8.852, 18.098], [-5.889, -6.274, 17.833], [-10.1, -14.404, 18.293], [-5.731, -11.507, 18.452], [-8.072, -7.454, 18.594], [-3.795, -4.66, 18.329], [-8.078, -12.938, 18.605], [-3.691, -10.199, 18.352], [-3.662, -7.419, 18.37], [-7.887, -4.657, 18.524], [-3.661, -12.976, 18.374], [-7.918, -10.202, 18.579], [-4.103, -6.066, 20.561], [-8.416, -14.389, 20.632], [-4.128, -11.6, 20.554], [-8.396, -8.826, 20.658], [-4.128, -8.804, 20.548], [-8.418, -6.015, 20.629], [-4.104, -14.335, 20.562], [-8.392, -11.57, 20.666], [-1.958, -7.457, 20.435], [-6.217, -4.662, 20.505], [-1.953, -12.944, 20.431], [-6.26, -10.196, 20.598], [-6.256, -7.373, 20.5], [-2.021, -4.659, 20.5], [-6.258, -13.03, 20.506], [-1.995, -10.204, 20.428], [-2.602, -8.816, 22.687], [-6.875, -6.046, 22.687], [-2.602, -14.356, 22.687], [-6.875, -11.586, 22.687], [-2.602, -6.046, 22.687], [-6.875, -14.356, 22.687], [-2.602, -11.586, 22.687], [-6.875, -8.816, 22.687], [-4.738, -7.431, 22.687], [-9.012, -4.662, 22.687], [-4.738, -12.971, 22.687], [-9.012, -10.201, 22.687], [-9.012, -7.431, 22.687], [-4.738, -4.662, 22.687], [-9.012, -12.971, 22.687], [-4.738, -10.201, 22.687], [-9.724, -6.046, 24.833], [-5.451, -14.356, 24.833], [-9.724, -11.586, 24.833], [-5.451, -8.816, 24.833], [-9.724, -8.816, 24.833], [-5.451, -6.046, 24.833], [-9.724, -14.356, 24.833], [-5.451, -11.586, 24.833], [-7.587, -7.432, 24.833], [-3.314, -4.662, 24.833], [-7.587, -12.971, 24.833], [-3.314, -10.201, 24.833], [-3.314, -7.432, 24.833], [-7.587, -4.662, 24.833], [-3.314, -12.971, 24.833], [-7.587, -10.201, 24.833]]}, "run_times": ["search of a film's placings with PET-MAD (172 atoms): 142 s on 16 vCPUs (AMD EPYC).", "r²SCAN+rVV10 relaxation of a slab, 5 runs (64 to 172 atoms): 115 to 916 s each on 16 vCPUs (AMD EPYC, Intel Xeon)."]}